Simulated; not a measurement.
{"formula": "KLiPtCl6", "space_group": "P312", "property": "Bader charges", "method": {"name": "r²SCAN+rVV10, with Bader's analysis of the density", "program": "our DFT code", "known_error": "In our tests on over 100 crystals, our DFT code's and VASP's mean charges of an element differed by 0.01 e in the median, and by about 0.3 e at most, in perchlorates, where our DFT code's match a calculation with all the electrons."}, "notes": ["A Bader charge is not an oxidation state: in a salt it's usually smaller, and in an alloy it also counts how the atoms share the space.", "Our own script averages the atoms' charges, and gives any maximum of the density on a bond between two like atoms of a non-metal or metalloid to those atoms.", "The values leave out spin–orbit coupling.", "The remaining notes are on the crystal's structure and ground state.", "In our tests on compounds of Rh, Ir, Pd, Pt or Au with oxygen or a halogen, the gap in r²SCAN+rVV10 was typically 30 to 50% narrower than HSE06's, which may itself be too wide.", "With spin–orbit coupling a gap in r²SCAN+rVV10 is usually too narrow, so it needn't be nearer the real one than the gap without."], "structure": {"cell": {"a": 6.288, "c": 6.82}, "sites": [["K", "1a", 0, 0, 0], ["Li", "1d", "1/3", "2/3", 0.5], ["Pt", "1f", "2/3", "1/3", 0.5], ["Cl", "6l", 0.3736, 0.0224, 0.6976]], "relaxed_in": "r²SCAN+rVV10", "starting_structure": "a calculated one from the Alexandria database"}, "values": {"mean_charges_e": {"K": 0.88, "Li": 0.91, "Pt": 1.1, "Cl": -0.48}, "mean_basin_volumes_Å3": {"K": 21.6, "Li": 3.5, "Pt": 14.2, "Cl": 30.8}}, "ground_state": {"method": "r²SCAN+rVV10", "program": "our DFT code", "energy_above_hull_meV_per_atom": 60, "magnetic_order": "none"}, "notes_on_the_results": {"notes": ["The basins leave out 4% of the cell, where the density is under 0.001 electrons per bohr³."]}, "run_times": {"this_property": ["Our DFT code, r²SCAN+rVV10 single point with Bader charges (9 atoms, 192 k-points): 27 s on 4 vCPUs (Intel Xeon)."]}}